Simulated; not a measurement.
{"formula": "SiSb", "space_group": "C2/m", "property": "large polarons", "method": {"name": "r²SCAN+rVV10, by Fröhlich's model and Feynman's solution of it, from the band masses, the Born charges and the vibrations at Γ, with the response to a field in r²SCAN", "program": "dft", "known_error": "In our tests on six simple semiconductors and halides, the electrons' coupling lay within 20% of the value that follows from measurements in five (listed by Devreese, arXiv:cond-mat/0004497) and was half of it in CuCl (whose measured phonon we took from memory), and holes, edges of d or f bands and compounds of Pb, Bi or Po weren't tested."}, "notes": ["Spin–orbit coupling is left out. Where an edge is made of the levels of Sb, other than s levels, it can change that carrier's mass severalfold, and the other values change with the mass.", "Masses are in electron masses, at the polar phonons' energy from each band edge, and α is the Fröhlich coupling. The model leaves out short-range forces, which can trap a carrier whatever its α.", "Here k is in the reciprocal vectors of the cell that is given.", "The remaining notes are on the crystal's structure and ground state.", "Without spin–orbit coupling, a narrow gap in r²SCAN+rVV10 of a compound of Sb, Te, Hg or Tl can be too wide as well as too narrow."], "caution": "Some of these results are doubtful; see the notes after them.", "structure": {"cell": {"a": 16.973, "b": 4.007, "c": 10.246, "beta": 105.28}, "sites": [["Si", "4i", 0.0622, 0, 0.0832], ["Si", "4i", 0.2675, 0, 0.7067], ["Si", "4i", 0.3685, 0, 0.5909], ["Sb", "4i", 0.0334, 0, 0.3224], ["Sb", "4i", 0.3335, 0, 0.3285], ["Sb", "4i", 0.3489, 0, 0.9593]], "relaxed_in": "r²SCAN+rVV10", "starting_structure": "a guess, made by putting other elements into a known structure and scaling its cell"}, "values": {"electron_frohlich_coupling": 0.031, "electron_polaron_binding_meV": 0.66, "electron_polaron_mass_m_e": 0.28, "hole_frohlich_coupling": 0.039, "hole_polaron_binding_meV": 0.75, "hole_polaron_mass_m_e": null, "mean_longitudinal_polar_phonon_meV": 20}, "ground_state": {"method": "r²SCAN+rVV10", "program": "dft", "energy_above_hull_meV_per_atom": 105, "magnetic_order": "none"}, "notes_on_the_results": {"notes": ["ε∞ is 12.53 and ε₀ is 12.8, and 1/ε∞ − 1/ε₀, as a mean over directions, is 0.00178. The longitudinal polar modes that screen most lie between 6 and 40 meV. One mean stands for them only roughly.", "Electrons, at Γ: the conductivity mass is 0.28, and α uses ⟨√m⟩² = 0.41. Summed over the polar modes, α is 0.03, and with a mean phonon of 21 meV the length √(ħ/2mω) is 21.1 Å. The polaron is bound by 0.66 meV, and its mass is 0.28. With the band's anisotropy, the coupling adds to the polaron's mass, to first order, as α = 0.04 would in a round band. By direction and band, the masses run from about 0.15 to 5.0 or more, so one mass stands for them only roughly. Another valley at a point near k = (0.99, 0.46, −0.5), 0.15 eV further from the gap, is left out.", "Holes, at a point near k = (1, 0.07, 0): the conductivity mass is 0.40, and α uses ⟨√m⟩² = 0.50. Summed over the polar modes, α is 0.04, and with a mean phonon of 19 meV the length √(ħ/2mω) is 19.9 Å. The polaron is bound by 0.75 meV, and its mass is 0.41. With the band's anisotropy, the coupling adds to the polaron's mass, to first order, as α = 0.05 would in a round band. By direction and band, the masses run from about 0.22 to 4.6 or more, so one mass stands for them only roughly. The conductivity mass and the polaron's mass are unsure, since they depend on how the band is interpolated and averaged between the calculated directions. So the polaron's mass counts as no value. At 0.33 Å⁻¹ from this edge the band is still within 0.05 eV of it, so these carriers' values are rough.", "Each band within 0.12 eV of an edge is calculated out to 0.4 Å⁻¹ from it, and interpolated smoothly between the calculated directions. The conductivity mass is from the carriers' mean squared speed in those bands, by Boltzmann's weights. Their kT is set to two fifths of the phonons' energy, so that a parabolic band's current would be carried at that energy.", "For the coupling and the range of masses, a band is taken as a parabola in each direction, which understates α and the polaron's mass where it flattens further out. Where it doesn't reach the phonons' energy, the parabola is fitted where it comes nearest to that, and is rough. In the coupling, a split-off band counts by its Boltzmann factor at 300 K, or is left out if it's over 0.04 eV away and flat in some direction. A polaron's mass is the conductivity mass times the factor that Feynman's whole solution gives for the ellipsoid that best fits its band.", "With so narrow a calculated gap, ε∞ and a light band's mass can be far off, and the polarons' values with them."]}, "run_times": {"this_property": ["r²SCAN+rVV10 finite-difference Γ-point phonons with their ground state (12 atoms, 81 k-points): 3.4 min on 16 vCPUs (Intel Xeon).", "r²SCAN DFPT permittivity and Born charges with their ground state (12 atoms, 81 k-points, 375-point k-mesh for the density and further k-points of its own for the field's response): 96 s on 16 vCPUs (AMD EPYC).", "r²SCAN+rVV10 single point with band energies, 6 runs (12 atoms, 81 k-points): from 3 s to 13 s (both of those: bands at 15 k-points) on 16 vCPUs, summing to 42 s.", "r²SCAN+rVV10 single point with band energies (12 atoms, 81 k-points, bands at 1 k-point): 17 s on 4 vCPUs (Intel Xeon).", "r²SCAN+rVV10 single point with band energies (12 atoms, 81 k-points, bands at 169 k-points): 77 s on 4 vCPUs (Intel Xeon).", "Together these used 98 vCPU-minutes."]}}